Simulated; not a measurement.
{"formula": "LiVMoO4Cl", "space_group": "P2_1/m", "property": "relaxed structure and formation energy", "method": {"name": "r²SCAN+U (U = 1 eV on V and 2.7 eV on Mo)", "program": "dft", "known_error": "On oxides and halides with a U in our tests, it missed measured formation enthalpies by 0.03 eV per atom and volumes by 1% on average. Its competing phases and elements may have used any of our builds. Put on one zero, their energies agreed within 0.13 meV per atom in nine of ten, but about one magnetic run in fifty ended in another state."}, "notes": ["A learned potential took the relaxation's first steps, and DFT finished it. No distortion of lower symmetry was looked for, except any that an order of spins or orbitals brings, so the crystal may be unstable against one.", "The hull is built from a list of measured and predicted phases of these elements, in the same method. Most of those were relaxed by a learned potential and then loosely by DFT, which in a few left the potential's cell as it was.", "The energies of the metals with a U, and of O₂, F₂ and Cl₂, each have a shift that is fitted to measured formation enthalpies.", "A label such as O1 counts that element's sites, in the structure's order.", "The formation energy is relative to bcc Li, V's fitted energy, Mo's fitted energy, O₂'s fitted energy and Cl₂'s fitted energy.", "Our list of phases has no other structure of this formula, so none was compared.", "Its gap is called direct or indirect in the zone of the magnetic cell, which is twice as large as the crystal's primitive cell and folds its bands.", "In our tests on oxides, the gap in r²SCAN with a U missed measured ones by 0.5 eV on average, and was about as often too wide as too narrow.", "r²SCAN+U can choose the wrong magnetic order, or give one to a crystal that really has none."], "values": {"formation_energy_eV_per_atom": -2.084, "energy_above_hull_meV_per_atom": 125, "band_gap_eV": 1.25, "gap_is_direct": true, "least_direct_gap_eV": 1.25, "density_g_per_cm3": 3.46, "volume_Å3_per_atom": 15.17, "magnetic_order": "antiferromagnetic", "kind_of_order_is_decided_in_this_method": true, "net_moment_μB_per_formula_unit": 0.0, "dimensions_of_bonding": 3, "is_polar": false, "nearest_neighbours_Å": {"Mo–O": 1.75, "V–O": 2.02, "Li–O": 2.07, "V–Cl": 2.5}, "neighbours": {"Li": "4 O (2 at 2.07 and 2 at 2.19 Å) and 2 Cl at 2.58 Å [LiO₄Cl₂ octahedron, angles 79 to 101°]", "V": "4 O (1 at 2.02, 2 at 2.06 and 1 at 2.12 Å) and 2 Cl at 2.50 and 2.51 Å [VO₄Cl₂ octahedron, angles 82 to 97°]", "Mo": "4 O (1 at 1.75, 2 at 1.78 and 1 at 1.81 Å) [MoO₄ tetrahedron]", "O1": "1 Mo at 1.81 Å, 1 V at 2.12 Å and 2 Li at 2.19 Å", "O2": "1 Mo at 1.75 Å and 1 V at 2.02 Å (Mo–O–V 158°)", "O3": "1 Mo at 1.78 Å, 1 V at 2.06 Å and 1 Li at 2.07 Å", "Cl": "2 V at 2.50 and 2.51 Å and 2 Li at 2.58 Å"}, "shortest_distances_of_other_pairs_Å": {"Li–V": 2.86, "Li–Mo": 3.44, "Li–Li": 3.49, "V–Mo": 3.55}, "lowest_mixture_of_other_formulas": [{"formula": "MoO2", "space_group": "P4_2/mnm", "share_of_atoms": 0.375, "formation_energy_eV_per_atom": -2.052, "structure_is_from": "the Materials Project"}, {"formula": "VO2", "space_group": "P2_1/c", "share_of_atoms": 0.375, "formation_energy_eV_per_atom": -2.465, "structure_is_from": "our own calculations"}, {"formula": "LiCl", "space_group": "Fm-3m", "share_of_atoms": 0.25, "formation_energy_eV_per_atom": -2.059, "structure_is_from": "the Materials Project"}], "energy_above_that_mixture_meV_per_atom": 125}, "structure": {"cell": {"a": 4.999, "b": 6.979, "c": 6.961, "beta": 91.5}, "sites": [["Li", "2a", 0, 0, 0], ["V", "2e", 0.3047, 0.25, 0.2457], ["Mo", "2e", 0.502, 0.25, 0.7602], ["O", "2e", 0.2512, 0.25, 0.9432], ["O", "2e", 0.3408, 0.25, 0.5347], ["O", "4f", 0.2925, 0.5429, 0.2123], ["Cl", "2e", 0.8031, 0.25, 0.2309]], "relaxed_in": "r²SCAN+U (U = 1 eV on V and 2.7 eV on Mo)", "before_relaxation": {"source": "a calculated one from the Open Quantum Materials Database", "space_group": "P2_1/m", "cell": {"a": 4.985, "b": 6.999, "c": 7.019, "beta": 91.11}, "sites": [["Li", "2a", 0, 0, 0], ["V", "2e", 0.3051, 0.25, 0.2465], ["Mo", "2e", 0.5, 0.25, 0.7615], ["O", "2e", 0.2431, 0.25, 0.9431], ["O", "2e", 0.3369, 0.25, 0.537], ["O", "4f", 0.289, 0.5443, 0.2109], ["Cl", "2e", 0.8032, 0.25, 0.231]]}}, "notes_on_the_results": {"notes": ["Through its 4 O and 2 Cl, Li shares faces with 2 V, edges with 2 Li, and corners with 2 V and 4 Mo. Through its 4 O and 2 Cl, V shares faces with 2 Li, and corners with 2 Li, 2 V (V–Cl–V 175°) and 4 Mo. Through its 4 O, Mo shares corners with 4 Li and 4 V.", "Occupations of the d shells' natural orbitals, out of 1 for each spin, with U = 2.7 eV on Mo and 1 eV on V: V, majority 0.96, 0.95, 0.90, 0.17, 0.15 and minority 0.14, 0.12, 0.05, 0.04 × 2; Mo, majority 0.47, 0.44, 0.41, 0.39 × 2 and minority 0.39, 0.38 × 2, 0.37, 0.35."]}, "run_times": {"relaxation_and_ground_state": ["The learned potential PET-OMat, first guess at the structure, which DFT may not use (16 atoms): 11 s on 4 vCPUs (AMD EPYC).", "r²SCAN+U single point, 2 runs (16 atoms): 24 s (72 k-points, light settings) and 27 s (40 k-points, spin-polarised) on 4 vCPUs (Intel Xeon).", "r²SCAN+U single point, 22 runs (spin-polarised): from 7 s (16 atoms, 72 k-points, light settings) to 52 s (32 atoms, 96 k-points) on 16 vCPUs, summing to 6.9 min.", "r²SCAN+U relaxation, 4 runs (spin-polarised): from 9 s (16 atoms, 40 k-points, 6 steps) to 25 s (32 atoms, 24 k-points, 5 steps) on 16 vCPUs, summing to 68 s.", "r²SCAN+U single point with band energies, 2 runs (32 atoms, 96 k-points, spin-polarised): 46 s (bands at 5 k-points) and 84 s (bands at 75 k-points) on 16 vCPUs (Intel Xeon).", "Together these used 2.8 vCPU-hours."]}}